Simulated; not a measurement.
{"material": "amorphous SiO₂/largely crystalline HfO₂ with an oxide layer of B, at 10.9×10¹⁴ cations/cm²", "family": "thinner and thicker dipole layers between amorphous silica and largely crystalline hafnia", "design": {"dopant": "B", "codopant": null, "share": 50, "cations": 12}, "added_cations_1e14_per_cm2": {"B": 10.88}, "method": "Learned potentials made this structure. NEP89 quenched the two films, and PET-MAD relaxed them, and then, with every mass set to 25 u, melted the middle of the stack at 5000 K, held it at 3200 K for 4.5 ps, cooled it to 1400 K in 9 ps and then to 100 K, and relaxed it. r²SCAN at 500 eV (PAW, Γ point, dipole correction) then relaxed it for up to 12 steps, towards 0.12 eV/Å. Atoms tagged 0 stayed where the potentials put them, and those tagged 2 moved as one body. The undoped stacks' and crystalline oxides' values were calculated beforehand in the DFT code, with the same PAW files. A threshold shift is the vacuum step of a blank, which is the same stack with a layer of HfO₂, less this stack's. The blank's layer has as many cations as this one. What HSE06 adds to the blank is taken from a blank with eight. No cell was tested for whether bonds still join the silica to the hafnia.", "check_against_measurements": "At this dose the method failed its check. With La, Al and Y, mean shifts from the blank were 0.37 V off, where predicting no shift gives 0.29, though the three came out in the measured order. From the stack with no layer, which wasn't the check's zero, they were 0.20 V off. The measured values were interpolated or scaled from other doses, and the other elements and quantities are unchecked at this one. No measured shift was compared for B.", "limits": "There is no silicon channel, gate metal or fixed charge, and the layer was put at the interface by hand. The potentials have no explicit long-range electrostatics. PET-MAD's energies favour large dipoles more than r²SCAN's do, so it probably exaggerates differences between layers. The slab's free faces can set its gap. The melt's height is fixed by an assumed volume for each oxide, which the added thickness mostly repeats.", "note": "This is one small glass. Its step scatters from glass to glass by 0.6 to 1.2 V, depending on the layer, so only the mean of many is a prediction. A state's shares are as the DFT code divides it among the atoms, and another division would give other shares.", "zero_of_the_shifts": "The blank only adds HfO₂ to HfO₂, which should shift nothing, yet its vacuum step lies 0.41 ± 0.05 V from that of the stack with no layer, for an unknown cause. So the zero of these shifts is unsure by about that much, and those from the blank were mostly more negative than the measured ones. This layer's mean shift is negative from the blank and positive from the stack with no layer, so the calculation doesn't show which way it moves a threshold.", "threshold_shift_of_all_cells_V": {"mean": -0.184, "standard_error": 0.105, "cells": 127, "mean_from_the_stack_with_no_layer": 0.22}, "r2SCAN": {"vacuum_step_hafnia_less_silica_eV": -2.399, "slab_gap_eV": 3.901, "highest_filled_state_shares": {"O": 0.95, "Si": 0.0, "Hf": 0.01, "B": 0.03}, "lowest_empty_state_shares": {"O": 0.4, "Si": 0.0, "Hf": 0.6, "B": 0.0}, "threshold_shift_V": 0.27, "largest_force_left_eV_per_angstrom": 0.073, "dopants": {"B": {"effective_coordination_number": 2.97, "oxygen_bond_angstrom": 1.368, "share_of_its_oxygens_on_Si": 0.37, "share_of_its_oxygens_on_Hf": 0.43}}, "Si_O_Si_bridges": 41, "oxygens_on_one_Si": 14, "O_O_bonds": 0}, "structure_from_the_learned_potentials": {"cell_angstrom": [10.5, 10.5, 30.0], "elements": "O Si O O O O O O O O O O O Si Si Si O O Si Si O O O O Si Si O Si Si O Si O Si O O O O Si O Si Si O O O Si O O O O O Si O O O O O O O Si O Si O Si O O Si Si Si Si O O O O Hf O O O Hf O O O Hf O O Hf O O Hf Hf O O Hf O O O O Hf O O O O Hf Hf O Hf O Hf Hf O Hf O O O Hf O O Hf O O Hf O O O Hf Hf O Hf O O O O Hf Hf O O Hf O O O O O Hf O O B O O B O B B O O O B O O O B O O B O O O B B B B O B O O O", "tags": "100110001110111100110010000011100110110001111101011010011110000111001100121121222111221122211111122121222221211212221121221121112212211221112221111111111111111111111111111111", "positions_angstrom": [[5.879, 10.058, 14.829], [8.002, 7.991, 6.195], [7.133, 3.147, 7.566], [7.858, 6.575, 9.629], [1.386, 6.824, 10.565], [8.863, 3.274, 5.658], [6.727, 7.056, 5.808], [1.797, 2.548, 8.645], [0.28, 7.206, 12.974], [6.638, 5.074, 13.046], [5.204, 6.65, 14.94], [3.029, 1.208, 6.731], [10.166, 0.568, 12.902], [7.64, 9.538, 10.921], [9.568, 3.565, 13.291], [6.565, 6.076, 14.304], [7.755, 9.486, 5.533], [6.931, 1.698, 5.309], [5.705, 4.303, 11.983], [3.086, 10.036, 12.085], [6.109, 5.636, 7.941], [7.339, 0.576, 7.669], [0.508, 4.403, 9.676], [2.779, 5.827, 8.546], [5.842, 5.8, 6.354], [6.678, 1.872, 8.436], [9.803, 2.257, 8.114], [6.895, 0.259, 6.111], [4.902, 9.112, 9.617], [2.678, 6.161, 12.721], [1.63, 7.269, 12.119], [10.271, 7.116, 8.326], [10.006, 3.238, 6.795], [2.155, 0.87, 12.002], [6.103, 2.727, 11.958], [5.298, 10.439, 6.113], [5.856, 5.072, 10.542], [7.492, 2.063, 11.432], [10.113, 4.796, 7.241], [2.876, 5.554, 6.947], [8.895, 7.682, 8.984], [7.34, 2.171, 9.839], [8.645, 2.993, 12.061], [6.37, 9.744, 9.927], [9.365, 10.47, 14.168], [0.57, 2.93, 13.002], [8.03, 8.326, 7.779], [4.235, 4.398, 12.636], [1.516, 6.285, 6.362], [3.638, 9.211, 15.173], [0.689, 1.547, 12.142], [4.183, 9.732, 8.278], [7.79, 0.484, 11.668], [0.881, 2.665, 6.146], [4.234, 6.1, 6.223], [8.934, 8.904, 10.1], [2.139, 8.765, 12.353], [3.884, 9.618, 10.749], [1.805, 5.424, 9.834], [3.01, 3.944, 6.753], [10.464, 6.344, 6.902], [6.355, 4.455, 5.539], [4.367, 0.51, 7.316], [0.401, 6.004, 15.026], [0.169, 1.846, 10.616], [6.259, 6.217, 9.449], [2.219, 2.569, 7.065], [7.271, 3.165, 5.953], [0.364, 2.781, 9.332], [5.222, 7.501, 9.584], [9.401, 7.14, 5.896], [5.075, 1.674, 8.219], [9.262, 7.042, 18.99], [9.23, 10.05, 24.263], [3.944, 9.807, 20.821], [7.52, 1.475, 20.941], [5.73, 8.587, 22.87], [9.156, 5.752, 20.551], [2.23, 0.81, 22.683], [2.231, 3.335, 22.872], [7.481, 0.844, 24.639], [7.395, 8.171, 18.973], [2.226, 4.79, 19.033], [4.219, 10.314, 13.2], [7.479, 7.468, 23.16], [3.978, 6.095, 24.631], [2.93, 10.244, 18.572], [0.791, 3.321, 19.498], [2.231, 10.052, 24.264], [3.981, 8.903, 24.691], [9.228, 0.804, 22.68], [5.635, 0.858, 20.41], [4.961, 4.248, 19.724], [3.783, 5.353, 17.294], [0.669, 10.033, 20.453], [0.474, 4.763, 20.853], [5.586, 6.231, 16.918], [3.98, 0.844, 24.635], [2.23, 8.585, 22.872], [7.089, 7.585, 17.183], [5.731, 6.061, 22.678], [2.053, 6.182, 20.58], [3.98, 2.22, 23.164], [9.23, 3.33, 22.875], [5.73, 4.804, 24.26], [7.477, 3.654, 24.69], [3.979, 7.471, 23.161], [7.306, 3.252, 15.93], [7.479, 8.902, 24.686], [4.078, 8.483, 19.231], [2.155, 1.87, 18.855], [0.482, 3.651, 24.69], [7.483, 7.225, 20.951], [5.731, 10.053, 24.263], [9.232, 8.582, 22.872], [0.478, 6.092, 24.64], [9.377, 0.695, 20.556], [3.939, 6.984, 20.968], [9.234, 6.054, 22.679], [2.45, 0.607, 20.6], [2.224, 6.059, 22.681], [3.981, 3.654, 24.689], [0.4, 7.293, 21.041], [0.191, 8.511, 19.187], [0.48, 7.465, 23.165], [7.557, 4.655, 20.606], [5.866, 5.698, 20.643], [1.575, 0.772, 16.818], [0.481, 8.901, 24.691], [7.48, 6.095, 24.631], [2.777, 4.637, 10.865], [2.23, 4.803, 24.263], [7.479, 2.217, 23.165], [8.824, 9.588, 19.52], [6.091, 4.143, 17.623], [0.481, 2.216, 23.164], [5.73, 3.337, 22.869], [5.939, 9.617, 19.302], [3.959, 1.91, 21.078], [0.593, 2.03, 21.073], [5.733, 0.811, 22.682], [9.23, 4.802, 24.263], [0.478, 0.842, 24.635], [5.593, 6.954, 19.065], [1.401, 6.392, 15.872], [6.077, 1.911, 15.19], [2.124, 7.668, 19.192], [6.62, 0.706, 14.855], [2.251, 7.434, 15.659], [0.582, 10.333, 16.538], [3.365, 8.176, 16.019], [0.343, 9.325, 17.415], [9.575, 4.067, 18.686], [9.862, 1.802, 18.919], [2.553, 5.281, 17.724], [7.038, 5.226, 15.626], [9.742, 5.157, 13.128], [8.211, 2.435, 17.435], [4.578, 9.853, 14.435], [8.88, 3.263, 14.704], [5.617, 2.125, 18.89], [3.194, 5.067, 12.088], [7.676, 7.187, 14.045], [7.276, 8.475, 12.1], [7.985, 0.688, 14.633], [7.954, 8.246, 13.275], [9.104, 2.81, 18.311], [5.546, 3.484, 18.724], [10.465, 6.128, 13.741], [4.12, 7.984, 17.167], [2.255, 0.776, 17.986], [1.434, 5.623, 17.019], [8.977, 9.003, 13.709], [10.375, 0.02, 15.411]]}, "structure_after_r2SCAN": {"cell_angstrom": [10.5, 10.5, 30.0], "elements": "O Si O O O O O O O O O O O Si Si Si O O Si Si O O O O Si Si O Si Si O Si O Si O O O O Si O Si Si O O O Si O O O O O Si O O O O O O O Si O Si O Si O O Si Si Si Si O O O O Hf O O O Hf O O O Hf O O Hf O O Hf Hf O O Hf O O O O Hf O O O O Hf Hf O Hf O Hf Hf O Hf O O O Hf O O Hf O O Hf O O O Hf Hf O Hf O O O O Hf Hf O O Hf O O O O O Hf O O B O O B O B B O O O B O O O B O O B O O O B B B B O B O O O", "tags": "100110001110111100110010000011100110110001111101011010011110000111001100121121222111221122211111122121222221211212221121221121112212211221112221111111111111111111111111111111", "positions_angstrom": [[6.126, 9.698, 14.679], [8.002, 7.991, 6.195], [7.133, 3.147, 7.566], [7.873, 6.564, 9.628], [1.379, 6.758, 10.611], [8.863, 3.274, 5.658], [6.727, 7.056, 5.808], [1.797, 2.548, 8.645], [0.583, 6.98, 13.165], [6.803, 5.028, 12.922], [5.419, 6.33, 15.0], [3.029, 1.208, 6.731], [10.403, 0.472, 12.983], [7.644, 9.472, 10.928], [9.714, 3.42, 13.206], [6.784, 5.883, 14.273], [7.755, 9.486, 5.533], [6.931, 1.698, 5.309], [5.813, 4.242, 11.928], [3.172, 9.962, 12.112], [6.109, 5.636, 7.941], [7.339, 0.576, 7.669], [0.517, 4.354, 9.722], [2.779, 5.827, 8.546], [5.842, 5.8, 6.354], [6.678, 1.872, 8.436], [9.803, 2.257, 8.114], [6.895, 0.259, 6.111], [4.939, 9.086, 9.595], [3.026, 6.27, 12.561], [1.772, 7.224, 12.127], [10.271, 7.116, 8.326], [10.006, 3.238, 6.795], [2.334, 0.845, 11.979], [6.202, 2.666, 11.969], [5.298, 10.439, 6.113], [5.897, 5.014, 10.491], [7.568, 1.983, 11.416], [10.113, 4.796, 7.241], [2.876, 5.554, 6.947], [8.895, 7.682, 8.984], [7.378, 2.105, 9.833], [8.762, 2.905, 11.981], [6.401, 9.73, 9.912], [9.652, 10.071, 14.092], [0.724, 2.865, 12.884], [8.03, 8.326, 7.779], [4.348, 4.331, 12.577], [1.516, 6.285, 6.362], [3.969, 8.782, 15.188], [0.837, 1.444, 12.097], [4.183, 9.732, 8.278], [7.833, 0.405, 11.705], [0.881, 2.665, 6.146], [4.234, 6.1, 6.223], [8.952, 8.884, 10.111], [2.107, 8.774, 12.323], [3.969, 9.532, 10.79], [1.82, 5.38, 9.841], [3.01, 3.944, 6.753], [10.464, 6.344, 6.902], [6.355, 4.455, 5.539], [4.367, 0.51, 7.316], [0.755, 5.519, 15.024], [0.257, 1.712, 10.585], [6.284, 6.2, 9.438], [2.219, 2.569, 7.065], [7.271, 3.165, 5.953], [0.368, 2.734, 9.341], [5.247, 7.478, 9.567], [9.401, 7.14, 5.896], [5.075, 1.674, 8.219], [9.602, 6.428, 18.994], [9.594, 9.344, 24.251], [4.27, 9.18, 20.79], [7.872, 0.829, 20.954], [6.094, 7.88, 22.858], [9.526, 5.085, 20.516], [2.594, 0.103, 22.671], [2.595, 2.628, 22.86], [7.845, 0.137, 24.627], [7.751, 7.581, 18.98], [2.533, 4.196, 18.983], [4.254, 10.137, 13.301], [7.843, 6.762, 23.148], [4.342, 5.388, 24.619], [3.25, 9.644, 18.537], [1.137, 2.71, 19.504], [2.595, 9.345, 24.253], [4.345, 8.196, 24.679], [9.592, 0.097, 22.668], [6.0, 0.272, 20.366], [5.303, 3.663, 19.687], [4.106, 4.814, 17.282], [1.017, 9.4, 20.407], [0.869, 4.103, 20.895], [5.88, 5.74, 16.913], [4.344, 0.138, 24.623], [2.594, 7.878, 22.86], [7.427, 7.048, 17.188], [6.095, 5.354, 22.666], [2.425, 5.545, 20.571], [4.344, 1.513, 23.152], [9.594, 2.623, 22.863], [6.094, 4.097, 24.248], [7.841, 2.947, 24.678], [4.343, 6.764, 23.15], [7.599, 2.886, 15.866], [7.843, 8.196, 24.675], [4.423, 7.896, 19.2], [2.421, 1.242, 18.787], [0.846, 2.944, 24.678], [7.834, 6.573, 20.94], [6.095, 9.346, 24.251], [9.596, 7.875, 22.86], [0.842, 5.386, 24.628], [9.734, 0.075, 20.534], [4.306, 6.323, 20.978], [9.598, 5.347, 22.667], [2.786, -0.019, 20.56], [2.588, 5.352, 22.669], [4.345, 2.947, 24.678], [0.754, 6.626, 21.021], [0.546, 7.865, 19.154], [0.844, 6.758, 23.153], [7.9, 4.023, 20.594], [6.221, 5.094, 20.623], [1.822, 0.089, 16.774], [0.845, 8.194, 24.679], [7.844, 5.388, 24.619], [2.825, 4.597, 10.849], [2.594, 4.096, 24.251], [7.843, 1.51, 23.153], [9.188, 8.984, 19.5], [6.434, 3.631, 17.589], [0.845, 1.51, 23.152], [6.094, 2.63, 22.857], [6.3, 9.037, 19.297], [4.306, 1.276, 21.043], [0.971, 1.368, 21.052], [6.097, 0.104, 22.671], [9.594, 4.095, 24.252], [0.842, 0.135, 24.623], [5.933, 6.379, 19.053], [1.762, 5.924, 15.856], [6.409, 1.519, 15.129], [2.491, 7.048, 19.208], [6.929, 0.294, 14.821], [2.629, 6.94, 15.604], [0.868, 9.62, 16.448], [3.745, 7.682, 15.961], [0.645, 8.624, 17.354], [9.929, 3.576, 18.765], [10.084, 1.304, 18.959], [2.868, 4.757, 17.701], [7.268, 4.862, 15.491], [9.83, 5.029, 13.191], [8.632, 2.084, 17.311], [4.783, 9.536, 14.406], [9.09, 2.924, 14.592], [6.036, 1.568, 18.857], [3.371, 5.076, 11.997], [7.79, 7.107, 14.036], [7.218, 8.347, 12.048], [8.308, 0.199, 14.765], [8.039, 8.068, 13.122], [9.417, 2.355, 18.311], [5.914, 2.927, 18.685], [10.726, 5.85, 13.807], [4.454, 7.479, 17.153], [2.523, 0.135, 17.931], [1.766, 5.187, 17.028], [9.18, 8.79, 13.26], [10.681, -0.757, 15.292]]}, "run_times": ["melt and quench of 2 cells with the learned potential PET-MAD, 64 runs (174 atoms): 2,327 to 4,877 s each on 4 vCPUs (AMD EPYC, Intel Xeon).", "r²SCAN relaxation, 128 runs (174 atoms): 106 to 581 s each on 16 vCPUs (AMD EPYC, Intel Xeon).", "HSE06 single point, 4 runs (174 atoms): 406 to 969 s each on 16 vCPUs (AMD EPYC, Intel Xeon)."]}